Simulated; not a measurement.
{"formula": "Li3TaO4", "space_group": "C2/c", "property": "core-level shift in X-ray photoemission", "of": {"line": "Ta 4f", "reference": "tantalum, in space group 229"}, "method": {"name": "r²SCAN without spin–orbit coupling, with a core electron taken out of one atom in a supercell of 64 atoms, and the valence electrons relaxed (ΔSCF). Our own script subtracts the reference crystal's result", "program": "VASP 6.6.1, with our DFT code and pydefect 0.10.1 for a charged supercell's images", "known_error": "In our tests on 16 lines of oxides with a gap, 11 shifts were 0.4 to 1.5 eV above the measured ones, by 1.1 on average, and the others, which were Ti's and those of the narrow-gap Bi₂O₂Se, were up to 0.8 below them."}, "notes": ["The hole leaves the supercell charged. The screening part includes a correction of +0.69 eV for its periodic images, with the electrons' permittivity of 3.4 to 3.8 that our DFT code gives in r²SCAN.", "Counted from the valence band's top, as the known error's measurements of such crystals are too, a shift tells as much of that top as of the atom's charge. Counted from the Fermi level, as most spectra are, the line would lie higher by up to that top's real distance from the conduction band. The top is r²SCAN's, whose error differs between kinds of state, so a small shift between two crystals with unlike tops may be the functional's.", "A positive shift is a higher binding energy than the reference's. The initial-state part is from the level's depth in the ground state, and the screening part is positive where the hole is screened less well than in the reference. Satellites, vibrations and surfaces are left out.", "The level's depth is from the crystal's own cell, and the screening part from two runs of the supercell with the same settings, with the hole and without. There the hole's atom is a species of its own, and the others may have softer PAW files.", "The reference was calculated at its measured structure.", "The remaining notes are on the crystal's structure and ground state.", "In a wide-gap oxide of Ti, V, Nb, Ta, Mo or W, the gap in r²SCAN is typically 0 to 15% below the measured edge of absorption, by our tests."], "values": {"binding_energy_from_the_valence_band_top_eV": 23.14, "binding_energy_shift_eV": 1.54, "initial_state_part_eV": -0.65, "screening_part_eV": 2.19, "counted_from": "the valence band's top", "reference_counted_from": "the Fermi level"}, "structure": {"cell": {"a": 8.481, "b": 8.495, "c": 9.28, "beta": 117.08}, "sites": [["Li", "8f", 0.0411, 0.1021, 0.1251], ["Li", "8f", 0.1809, 0.3767, 0.3636], ["Li", "8f", 0.1868, 0.1186, 0.8863], ["Ta", "8f", 0.0796, 0.3583, 0.6248], ["O", "8f", 0.0578, 0.3905, 0.1126], ["O", "8f", 0.0605, 0.1373, 0.6178], ["O", "8f", 0.1657, 0.3761, 0.8625], ["O", "8f", 0.1956, 0.1249, 0.3678]], "relaxed_in": "r²SCAN", "starting_structure": "a measured one from the Crystallography Open Database"}, "ground_state": {"method": "r²SCAN", "program": "our DFT code", "energy_above_hull_meV_per_atom": 0, "magnetic_order": "none"}, "run_times": {"this_property": ["Our DFT code, r²SCAN DFPT permittivity and Born charges with their ground state (32 atoms, 32 k-points): 65 s on 16 vCPUs (AMD EPYC).", "pydefect, image-charge correction: 2 s on 4 vCPUs (AMD EPYC).", "Its runs, timed or not, include those on its reference."]}}